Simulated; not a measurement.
{"formula": "CsSnSe3", "space_group": "P-1", "property": "point defect", "of": {"defect": "Cl on Se's site", "site": ["Se", "2i", 0.3358, 0.2091, 0.9476]}, "method": {"name": "DD-RSH-CAM supercell at one k-point, with the atoms held where r²SCAN+rVV10 left them after a search in PBEsol, and corrected for its size", "program": "VASP 6.6.1, with our DFT code for the band gap and the permittivities, and pydefect 0.10.1 for the correction", "known_error": "Seventeen donors' levels were 0.19 eV from measured ones on average, but the six deeper than 0.1 eV were 0.4 off and the worst 1.7."}, "notes": ["Charges from +1 to −1 were calculated, in a supercell of 50 atoms whose images lie 12.0 Å apart. There, at one mean-value k-point, away from Γ, VASP relaxed 13 defect structures with PBEsol, and then, with r²SCAN+rVV10, the best at each charge that the defect held. A relaxation stops, often at its first step in the second functional, once it is predicted to gain under 4 meV more in the first or 8 meV in the second, and that gain is counted. One that runs out of steps may have up to 50 meV left. The size correction (after Kumagai and Oba) uses a static permittivity of 6.0 to 12.9 by axis. Of three sites it is on the one that is lowest at a charge of +1, by 0.09 and 0.22 eV in PBEsol. Its other charges were started only there, and on another site its levels may differ.", "VASP then ran DD-RSH-CAM on three of the defect's structures and on the perfect cell, with the atoms held. Those are the states that were stable in r²SCAN or might become so, and the hybrid hasn't tested any other charge. The valence-band top is the perfect cell's highest level, moved by r²SCAN's step from its k-point to the true top, and the gap of 2.4 eV is DD-RSH-CAM's by our DFT code. These values leave out spin–orbit coupling, which hardly changes the ground state's gap. DD-RSH-CAM's share of exact exchange falls from 100% at short range to 17% at long range, which is the inverse of the crystal's electronic permittivity, and is half way between at 0.4 Å.", "Only the nearest neighbours are listed, so longer bonds may be left out.", "The remaining notes are on the crystal's structure and ground state.", "The gap in r²SCAN+rVV10 is typically 20 to 30% too narrow, by our tests."], "values": {"host_band_gap_eV": 2.44, "stable_charges": [1, -1], "further_charges_may_be_stable": true, "transition_levels": [{"charges": "+1/-1", "above_valence_band_eV": 1.96, "below_conduction_band_eV": 0.48}]}, "structure": {"cell": {"a": 7.13, "b": 7.112, "c": 8.08, "alpha": 93.55, "beta": 115.83, "gamma": 109.27}, "sites": [["Cs", "2i", 0.231, 0.1892, 0.3693], ["Sn", "2i", 0.2236, 0.5143, 0.9271], ["Se", "2i", 0.1851, 0.6228, 0.6148], ["Se", "2i", 0.228, 0.6986, 0.2115], ["Se", "2i", 0.3358, 0.2091, 0.9476]], "relaxed_in": "r²SCAN+rVV10", "starting_structure": "a calculated one from the Materials Project"}, "ground_state": {"method": "r²SCAN+rVV10", "program": "our DFT code", "energy_above_hull_meV_per_atom": 0, "magnetic_order": "none"}, "notes_on_the_results": {"notes": ["As the Fermi level rises through the gap, the defect's charge goes from +1 to −1. (+1/−1) lies 1.96 eV above the valence-band top and 0.48 eV below the conduction-band bottom. It takes more than one electron at once, but there the charge 0 lies 0.08 eV higher, so near that a negative U isn't shown.", "Counting from the valence-band top, the study from r²SCAN+rVV10's energies, in HSE06's gap of 1.9 eV, has (+1/0) at 1.48 eV; (0/−1) at 1.64 eV. That puts (+1/0) 0.41 eV and (0/−1) 0.25 eV below HSE06's conduction-band bottom. That study's energy at a charge of 0 isn't plain r²SCAN's, whose self-interaction tends to spread a carrier. The trapped electron's energy is taken from its orbital, as calculated in the same structure without that carrier. Not all of that study's levels are settled.", "At a charge of +1, it has 1 Sn at 2.48 Å, where Se had 2 Sn at 2.54 to 2.77 Å (of which 1 Sn is now 3.23 Å away), and lies 0.3 Å off the site. At a charge of −1, it has 4 Se at 3.11 to 3.79 Å, 2 Sn at 3.17 Å and 2 Cs at 3.53 Å, where Se had 2 Sn at 2.54 to 2.77 Å, 1 Cs at 3.67 Å and 1 Se at 3.74 Å, and lies 0.9 Å off the site.", "With self-interaction taken out, the study in r²SCAN traps an electron 0.41 eV from the conduction-band bottom, at a charge of 0. Methods can differ by half an eV or more on such a carrier, even on one structure."]}, "run_times": {"this_property": ["Our DFT code, r²SCAN DFPT permittivity and Born charges with their ground state (10 atoms, 48 k-points, further k-points of its own for the field's response): 87 s on 16 vCPUs (AMD EPYC).", "Our DFT code, RPA@r²SCAN dielectric matrix at one q-point with its ground state (10 atoms, 2 k-points, 1,409 empty bands, 150 eV screening cutoff): 53 s on 16 vCPUs (Intel Xeon).", "Our DFT code, DD-RSH-CAM single point (10 atoms, 48 k-points): 1.9 min on 32 vCPUs (Intel Xeon).", "Our DFT code, DD-RSH-CAM's screened stand-in single point with band energies (10 atoms, 48 k-points, bands at 1 k-point): 2.0 min on 32 vCPUs (Intel Xeon).", "Our DFT code, r²SCAN single point, 2 runs (10 atoms): 12 s (36 k-points) and 38 s (144 k-points) on 4 vCPUs (Intel Xeon 6975P-C).", "Our DFT code, r²SCAN single point with band energies, 4 runs (10 atoms): from 12 s (36 k-points, bands at 15 k-points) to 54 s (36 k-points, bands at 146 k-points) on 4 vCPUs (Intel Xeon), summing to 2.1 min.", "Our DFT code, HSE06 single point with band energies (10 atoms, 48 k-points, bands at 1 k-point): 1.9 min on 32 vCPUs (AMD EPYC).", "Our DFT code, r²SCAN DFPT Γ-point phonons, permittivity and Born charges with their ground state (10 atoms, 48 k-points, further k-points of its own for the field's response): 4.0 min on 4 vCPUs (AMD EPYC 9R45).", "pydefect, finite-size charge corrections, 25 runs: 2 to 4 s each on 4 vCPUs, summing to 69 s.", "Its runs, timed or not, include those on the perfect crystal, and the semilocal search for the defect's structures."]}}